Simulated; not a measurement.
{"formula": "B4C", "space_group": "Cm", "property": "point defect", "of": {"defect": "Si on C's site", "site": ["C", "2a", 0.1965, 0, 0.9945]}, "method": {"name": "r²SCAN supercell at one k-point, searched from several starting structures in PBEsol, corrected for its size, and set against HSE06's band edges, with the energies of the states that are stable or nearly so from a larger supercell of 315 atoms", "program": "VASP 6.6.1, with our DFT code for the band edges and the permittivity, and pydefect 0.10.1 for the correction", "known_error": "This sort of defect wasn't checked systematically, but donors' levels deeper than 0.1 eV were 0.4 eV from measured ones on average, and anion vacancies' 0.6 eV; formation energies were 0.5 eV off for Schottky and Frenkel pairs, nearly all in halides, and a like calculation of neutral oxygen vacancies was 0.8 eV off; those tests had no larger supercell."}, "notes": ["An electron that might trap itself beside it wasn't sought. Only the nearest neighbours are listed, so longer bonds may be left out. An element's sites are numbered in the order in which the structure lists them. HSE06 often makes so wide a gap too narrow, by a few tenths of an eV or, in the widest, by over 2 eV, so levels may lie further from one edge or both than is given, and one just inside the true gap may be missed. The edges' error also passes into the formation energies of charged states, and of those with a shallow or localised carrier.", "The remaining notes are on the crystal's structure and ground state.", "The gap in r²SCAN is typically 20 to 30% too narrow, by our tests."], "values": {"host_band_gap_eV": 3.8, "stable_charges": [0], "transition_levels": [], "formation_energy_with_fermi_level_at_valence_band_top_eV": {"0": 0.97, "-1": 4.83, "-2": 8.74}, "formation_energy_with_fermi_level_in_mid_gap_eV": 0.97, "growth_for_these_energies": {"favours_the_defect": "most", "chemical_potentials_from_elements_at_0_K_eV": {"Si": -0.11, "C": -0.55}, "in_equilibrium_with": ["solid B₁₃C₂ from the Materials Project", "solid SiB₃ from the Materials Project"]}}, "structure": {"cell": {"a": 8.753, "b": 5.594, "c": 5.045, "beta": 118.8}, "sites": [["B", "2a", 0, 0, 0], ["B", "2a", 0.1853, 0, 0.6569], ["B", "2a", 0.3835, 0, 0.6313], ["B", "2a", 0.694, 0, 0.8085], ["B", "4b", 0.0249, 0.1625, 0.324], ["B", "4b", 0.1327, 0.2567, 0.1186], ["B", "4b", 0.251, 0.2543, 0.5142], ["B", "4b", 0.3567, 0.161, 0.3041], ["C", "2a", 0.1965, 0, 0.9945], ["C", "2a", 0.5729, 0, 0.9234], ["C", "2a", 0.8176, 0, 0.701]], "relaxed_in": "r²SCAN", "starting_structure": "a calculated one from the Alexandria database"}, "ground_state": {"method": "r²SCAN", "program": "our DFT code", "energy_above_hull_meV_per_atom": 0, "magnetic_order": "none"}, "notes_on_the_results": {"notes": ["Charges from +2 to −2 were calculated, in a supercell of 120 atoms whose images lie 10.1 Å apart. There, at one mean-value k-point, away from Γ, VASP relaxed 82 defect structures with PBEsol, and then, with r²SCAN, the best at each charge that the defect held. A relaxation stops, often at its first step in the second functional, once it is predicted to gain under 4 meV more in the first or 8 meV in the second, and that gain is counted. One that runs out of steps may have up to 50 meV left. The size correction (after Kumagai and Oba) uses a static permittivity of 7.3 to 8.2 by axis. Each of three sites of C had its own search through the charges. The numbers here are for the site C1, on which the defect costs least in r²SCAN, to within 0.1 eV, in mid-gap.", "Aligned by the mean electrostatic potential, HSE06's valence-band top lies 0.44 eV below r²SCAN's, and its conduction-band bottom 0.12 eV above r²SCAN's, whose gap is 3.24 eV with the supercell's settings. Unless it is said below, a deep level stays put while those edges move, so its depth changes by that edge's shift.", "With r²SCAN, VASP also relaxed the states that are stable or nearly so in a larger supercell, of 315 atoms whose images lie 13.3 Å apart, and corrected them likewise. That changed their energies by −0.10 eV at 0, −0.15 eV at −1 and +0.05 eV at −2. The results include those changes, while the structures and any other state's energy are the first cell's. Counting from the valence-band top, the first cell alone gave no level in the gap. A still larger cell might move the formation energy by up to as much again, either way.", "The defect is neutral at every Fermi level, with no level in the gap. No negative state was found to be stable in the gap (though the crossing (0/−1) lies only 0.06 eV inside the conduction band).", "At a charge of 0, it has 6 B at 1.81 to 1.97 Å, where C had 6 B at 1.66 to 1.76 Å.", "At a charge of −2 it or the atoms near it can rearrange, but the best such structure that was found misses being stable by 0.18 eV where it comes nearest: it has 6 B at 1.86 to 2.07 Å, where C had 6 B at 1.66 to 1.76 Å, and lies 0.3 Å off the site.", "The levels on the other sites are only for information, and are from r²SCAN's energies in the first supercell, counted from HSE06's valence-band top. On C2 it costs 3.46 eV more in mid-gap, and has (+2/0) at 1.19 eV. On C3 it costs 3.80 eV more in mid-gap, and has (+2/+1) at 1.36 eV; (+1/0) at 1.39 eV; (0/−1) at 3.64 eV."]}, "run_times": {"this_property": ["Our DFT code, r²SCAN single point (15 atoms, 80 k-points): 5 s on 4 vCPUs (AMD EPYC).", "Our DFT code, HSE06 single point with band energies (15 atoms, 60 k-points, bands at 4 k-points): 23 s on 16 vCPUs (AMD EPYC).", "Our DFT code, r²SCAN single point with band energies (15 atoms, 180 k-points, bands at 4 k-points): 7 s on 4 vCPUs (AMD EPYC).", "Our DFT code, r²SCAN DFPT Γ-point phonons, permittivity and Born charges with their ground state (15 atoms, 80 k-points, 80-point k-mesh for the density and further k-points of its own for the field's response): 17 s on 16 vCPUs (AMD EPYC).", "pydefect, finite-size charge corrections, 90 runs: 2 to 4 s each on 4 vCPUs, summing to 3.8 min.", "Its runs, timed or not, include those on the perfect crystal, and any on an element, but not those behind its hull of competing phases."]}}